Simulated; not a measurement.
{"material": "amorphous Hf₇₇Al₁₂Ti₁₁ oxide", "nominal_atomic_percent": {"Al": 4.08, "Hf": 26.19, "O": 65.99, "Ti": 3.74}, "how_its_cells_were_made": "The learned potential PET-MAD-S 1.6 cooled 6 melts of about 100 atoms (starting temperature 4100 to 4500 K) at 91 to 99 K/ps, with its pressure corrected to DFT's, to 45% of their starting temperature, and then to 300 K in a few ps. VASP, in r²SCAN+rVV10 without spin, then relaxed each glass's atoms and volume at 0 K. Springs kept the hot anions from pairing. So fast a quench leaves more disorder than a real glass has, and the composition may really crystallise or unmix.", "cell": "Number 2 of 6. One cell's values scatter about the glass's.", "atoms_in_the_cell": {"Al": 4, "Hf": 26, "O": 66, "Ti": 4}, "structure": {"method": "A learned potential's quench, last relaxed in r²SCAN+rVV10 by our DFT code.", "cubic_cell_side_angstrom": 10.593, "positions_angstrom": {"Al": [[1.91, 5.37, 8.13], [6.79, 5.56, 4.83], [2.04, 3.57, 5.79], [8.18, 4.71, 2.26]], "Hf": [[5.37, 7.87, 10.2], [5.75, 9.86, 7.62], [10.34, 10.43, 1.43], [4.59, 4.98, 6.78], [9.79, 3.83, 7.64], [2.53, 5.51, 3.5], [5.96, 0.59, 0.48], [1.0, 0.31, 6.79], [8.35, 6.78, 0.12], [3.07, 8.28, 6.23], [0.68, 2.08, 9.79], [3.98, 2.44, 8.95], [7.52, 8.28, 2.93], [8.68, 1.04, 8.58], [5.25, 3.23, 3.46], [8.81, 9.35, 5.8], [2.63, 9.85, 9.66], [10.11, 4.94, 4.74], [2.96, 8.57, 2.47], [9.67, 1.91, 4.09], [7.21, 3.75, 9.47], [10.58, 7.43, 2.44], [7.89, 6.8, 7.44], [1.92, 2.38, 1.93], [3.51, 0.58, 4.71], [6.43, 2.2, 6.39]], "O": [[2.58, 5.46, 9.91], [8.73, 0.7, 2.6], [5.61, 3.62, 7.96], [1.33, 3.87, 4.11], [3.18, 6.42, 7.2], [6.83, 7.68, 1.02], [3.44, 4.55, 5.17], [9.32, 8.43, 3.99], [0.86, 9.03, 10.09], [9.77, 0.61, 10.26], [5.37, 1.41, 4.72], [7.96, 2.85, 7.5], [5.84, 3.95, 5.39], [7.77, 4.76, 0.56], [0.58, 1.27, 2.87], [9.84, 10.03, 7.71], [4.22, 0.75, 10.18], [4.51, 9.59, 5.98], [6.51, 9.98, 2.01], [7.7, 1.96, 4.63], [1.98, 6.86, 1.99], [0.86, 4.78, 6.57], [3.4, 2.2, 3.28], [1.57, 0.72, 0.62], [0.76, 6.68, 8.48], [10.5, 1.85, 7.81], [3.85, 10.18, 3.1], [2.17, 1.0, 8.57], [2.14, 4.48, 1.69], [2.15, 1.8, 5.83], [3.21, 7.42, 4.3], [9.59, 7.71, 6.68], [8.41, 5.49, 5.69], [6.07, 1.94, 2.12], [0.66, 6.4, 4.07], [8.69, 6.4, 2.45], [6.84, 4.53, 3.31], [8.91, 7.83, 9.15], [3.72, 8.87, 0.6], [8.54, 5.18, 8.55], [0.73, 4.12, 9.03], [1.08, 9.2, 2.44], [0.28, 3.22, 0.85], [2.04, 9.82, 5.31], [10.36, 6.19, 0.63], [7.14, 8.6, 6.92], [7.01, 1.71, 9.8], [5.13, 3.63, 10.36], [10.07, 0.35, 5.36], [4.28, 4.72, 2.57], [4.21, 8.77, 8.56], [9.91, 3.13, 5.68], [9.26, 8.66, 1.33], [2.99, 3.79, 7.64], [6.5, 7.08, 4.0], [2.66, 2.88, 10.48], [9.18, 2.91, 9.49], [1.77, 9.14, 7.69], [7.23, 9.78, 4.46], [6.1, 6.2, 6.48], [4.94, 1.21, 7.49], [4.64, 6.31, 0.57], [7.41, 0.44, 7.03], [9.41, 3.85, 3.17], [6.38, 9.71, 9.65], [6.61, 6.65, 9.2]], "Ti": [[3.88, 4.76, 0.61], [0.99, 4.91, 0.21], [6.97, 0.65, 3.41], [0.04, 8.26, 8.54]]}}, "density": {"method": "The volume that VASP's r²SCAN+rVV10 gave after the learned potential's quench.", "known_error": "It was 4% from the measured density (root mean square) in 45 oxide glasses and dense films.", "g_per_cm3": 8.38}, "thermal_conductivity": {"method": "Calculated by the harmonic theory of Allen and Feldman, in r²SCAN+rVV10 without spin, by our plane-wave PAW DFT code. That relaxed the cell's atoms again at its volume, to 0.003 eV/Å, and found its force constants by perturbation theory, at 500 eV and Γ. They were interpolated to 4×4×4 wavevectors, with the long-ranged forces of the Born charges. A mode's diffusivity sums its couplings to the others by the heat flux, and we gave that sum's delta function a Gaussian's standard deviation of 1.2 meV, which is four spacings of the lower half of the modes. The modes have Bose–Einstein statistics, and the structure is frozen at every temperature. Anharmonicity, the long free paths of sound waves, any electrons' heat and a film's interfaces are left out.", "known_error": "It usually reads low, and it failed its check on films. For about 55 bulk oxide glasses at room temperature, it gave a median 0.8 of the measured value, and 0.65 to 1.1 for eight in ten. About a quarter of those were measured as diffusivities, which we multiplied by our own heat capacities. For 19 oxide and nitride films the median was 0.8 too, but that range was 0.5 to 1.6, and it predicted the changes between one laboratory's films no better than assuming none. In–Zn and In–Ga–Zn oxides read 0.45 to 0.75, and no oxide of Hf or Zr could be checked. Other temperatures are nearly unchecked, and the cold values can be much lower still, as Si₃N₄'s was at 100 K.", "cautions": ["Some of these results are doubtful; see the notes after them."], "at_300_k_w_per_m_k": 0.849, "along_x_y_and_z_at_300_k_w_per_m_k": [0.843, 0.834, 0.87], "by_temperature_w_per_m_k": {"100 K": 0.38, "150 K": 0.545, "200 K": 0.678, "250 K": 0.777, "300 K": 0.849, "400 K": 0.94, "500 K": 0.991, "600 K": 1.02}, "notes_on_the_results": {"cautions": ["In this cell, the Bragg reflections are near or over our limit for a glass, so there may be some crystalline order."]}}, "dielectric_response": {"method": "Perturbation theory in r²SCAN+rVV10 by our DFT code, on a shifted 2×2×2 mesh, with the ions' part from the harmonic modes at Γ. One soft mode can dominate that part in a cell.", "known_error": "These weren't themselves checked against measurements. In 356 oxide cells both constants were a median 2% above those of a method in VASP, whose static constant erred by about 25% against measured oxides. That one was 1.6 to 1.8 times too high for five of nine films with much La or Zr, and only 0.4 to 0.6 of the four highest measured constants, those of Nb₂O₅, SrTa₂O₆, LaLuO₃ and a bismuth borate.", "electronic_dielectric_constant": 4.35, "static_dielectric_constant": 17.9, "mean_born_charges_e": {"Al": 3.14, "Hf": 4.98, "O": -2.44, "Ti": 4.71}}, "run_times": ["r²SCAN+rVV10 relaxation, perturbation theory with a field and Allen–Feldman sums in our DFT code (100 atoms): 740 s on 16 vCPUs (AMD EPYC)."]}